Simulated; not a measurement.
{"formula": "Ag4Hg3Sn2Se9", "space_group": "P1", "property": "Raman spectrum", "method": {"name": "harmonic modes at Γ, from force constants by displacements in r²SCAN+rVV10, and Born charges and Raman tensors by perturbation theory in r²SCAN, with Placzek's formula for a powder's areas at 532 nm and 300 K, off resonance", "program": "The DFT code, with our own scripts for the modes, their symmetries and their areas", "known_error": "In our tests on 40 insulators, half of 110 measured Raman lines were met within 1.4%, and nine in ten within 7%."}, "notes": ["Strongest means of largest area. Widths aren't calculated, and a narrow line may stand taller.", "Only a few kinds of bond are examined in naming a mode's motion, so it may also stretch others.", "Stability away from Γ wasn't calculated.", "The values leave out spin–orbit coupling.", "The remaining notes are on the crystal's structure and ground state.", "r²SCAN+rVV10 puts Cu's and Ag's filled d levels too high, so such a compound's gap is typically 0.6 to 1.1 eV too narrow, and can close."], "caution": "Some of these results are doubtful; see the notes after them.", "structure": {"cell": {"a": 7.378, "b": 7.234, "c": 10.409, "alpha": 93.43, "beta": 89.21, "gamma": 119.06}, "sites": [["Ag", "1a", 0, 0, 0], ["Ag", "1a", 0.0659, 0.6698, 0.2767], ["Ag", "1a", 0.0318, 0.348, 0.6717], ["Ag", "1a", 0.3008, 0.6136, -0.1065], ["Hg", "1a", 0.3139, 0.4265, 0.3386], ["Hg", "1a", 0.8131, 0.8084, 0.5416], ["Hg", "1a", 0.6887, 0.0466, 0.2542], ["Sn", "1a", 0.3714, 1.0151, 0.6146], ["Sn", "1a", 0.6569, 0.3387, -0.0367], ["Se", "1a", -0.0422, 0.3379, 0.4113], ["Se", "1a", 0.0542, 0.0065, 0.729], ["Se", "1a", 0.4078, 0.6944, 0.658], ["Se", "1a", 0.3436, 1.0438, 0.3731], ["Se", "1a", 0.3401, 0.3562, 0.0456], ["Se", "1a", 0.6812, 0.366, 0.7123], ["Se", "1a", 0.6359, -0.0166, 0.0061], ["Se", "1a", 0.6955, 0.6849, 0.3146], ["Se", "1a", 1.0104, 0.649, 0.0267]], "relaxed_in": "r²SCAN+rVV10", "starting_structure": "a calculated one from the Materials Project"}, "values": {"lines_allowed_by_symmetry": 51, "strongest_line_cm-1": null, "strongest_line_percent_of_area": null, "strongest_line_efficiency_1e-9_per_cm_per_sr": null, "total_efficiency_1e-9_per_cm_per_sr": null, "lines": [{"frequency_cm-1": 17, "symmetry": "A", "area_percent_of_strongest": null, "kinetic_energy_and_motion": "Hg 58%, Ag 20%, Se 19%"}, {"frequency_cm-1": 20, "symmetry": "A", "area_percent_of_strongest": null, "kinetic_energy_and_motion": "Hg 41%, Se 27%, Ag 26%"}, {"frequency_cm-1": 23, "symmetry": "A", "area_percent_of_strongest": null, "kinetic_energy_and_motion": "Hg 70%, Se 18%"}, {"frequency_cm-1": 24, "symmetry": "A", "area_percent_of_strongest": null, "kinetic_energy_and_motion": "Hg 44%, Se 24%, Ag 24%"}, {"frequency_cm-1": 25, "symmetry": "A", "area_percent_of_strongest": null, "kinetic_energy_and_motion": "Hg 38%, Ag 37%, Se 22%"}, {"frequency_cm-1": 29, "symmetry": "A", "area_percent_of_strongest": null, "kinetic_energy_and_motion": "Ag 43%, Hg 33%, Se 22%"}, {"frequency_cm-1": 31, "symmetry": "A", "area_percent_of_strongest": null, "kinetic_energy_and_motion": "Ag 34%, Hg 33%, Se 24%"}, {"frequency_cm-1": 33, "symmetry": "A", "area_percent_of_strongest": null, "kinetic_energy_and_motion": "Hg 45%, Ag 31%, Se 20%"}, {"frequency_cm-1": 37, "symmetry": "A", "area_percent_of_strongest": null, "kinetic_energy_and_motion": "Hg 34%, Ag 30%, Se 26%"}, {"frequency_cm-1": 39, "symmetry": "A", "area_percent_of_strongest": null, "kinetic_energy_and_motion": "Ag 50%, Se 23%, Hg 22%"}, {"frequency_cm-1": 44, "symmetry": "A", "area_percent_of_strongest": null, "kinetic_energy_and_motion": "Ag 43%, Se 27%, Hg 18%"}, {"frequency_cm-1": 46, "symmetry": "A", "area_percent_of_strongest": null, "kinetic_energy_and_motion": "Hg 64%, Ag 17%"}, {"frequency_cm-1": 51, "symmetry": "A", "area_percent_of_strongest": null, "kinetic_energy_and_motion": "Ag 55%, Se 21%"}, {"frequency_cm-1": 52, "symmetry": "A", "area_percent_of_strongest": null, "kinetic_energy_and_motion": "Ag 42%, Se 23%, Hg 23%"}, {"frequency_cm-1": 53, "symmetry": "A", "area_percent_of_strongest": null, "kinetic_energy_and_motion": "Ag 45%, Hg 25%, Se 19%"}, {"frequency_cm-1": 59, "symmetry": "A", "area_percent_of_strongest": null, "kinetic_energy_and_motion": "Ag 48%, Se 23%, Sn 21%"}, {"frequency_cm-1": 68, "symmetry": "A", "area_percent_of_strongest": null, "kinetic_energy_and_motion": "Ag 41%, Hg 31%, Se 18%"}, {"frequency_cm-1": 73, "symmetry": "A", "area_percent_of_strongest": null, "kinetic_energy_and_motion": "Ag 41%, Se 30%, Sn 18%"}, {"frequency_cm-1": 76, "symmetry": "A", "area_percent_of_strongest": null, "kinetic_energy_and_motion": "Se 35%, Ag 26%, Sn 22%"}, {"frequency_cm-1": 78, "symmetry": "A", "area_percent_of_strongest": null, "kinetic_energy_and_motion": "Ag 46%, Se 31%"}, {"frequency_cm-1": 82, "symmetry": "A", "area_percent_of_strongest": null, "kinetic_energy_and_motion": "Ag 39%, Se 30%, Sn 17%"}, {"frequency_cm-1": 86, "symmetry": "A", "area_percent_of_strongest": null, "kinetic_energy_and_motion": "Ag 56%, Se 24%, Sn 16%"}, {"frequency_cm-1": 87, "symmetry": "A", "area_percent_of_strongest": null, "kinetic_energy_and_motion": "Se 40%, Ag 28%, Sn 24%"}, {"frequency_cm-1": 102, "symmetry": "A", "area_percent_of_strongest": null, "kinetic_energy_and_motion": "Ag 39%, Se 34%, Sn 22%"}, {"frequency_cm-1": 113, "symmetry": "A", "area_percent_of_strongest": null, "kinetic_energy_and_motion": "Se 84%"}, {"frequency_cm-1": 118, "symmetry": "A", "area_percent_of_strongest": null, "kinetic_energy_and_motion": "Se 74%; stretches Hg–Se"}, {"frequency_cm-1": 126, "symmetry": "A", "area_percent_of_strongest": null, "kinetic_energy_and_motion": "Se 74%, Ag 22%"}, {"frequency_cm-1": 130, "symmetry": "A", "area_percent_of_strongest": null, "kinetic_energy_and_motion": "Se 83%"}, {"frequency_cm-1": 133, "symmetry": "A", "area_percent_of_strongest": null, "kinetic_energy_and_motion": "Se 80%"}, {"frequency_cm-1": 136, "symmetry": "A", "area_percent_of_strongest": null, "kinetic_energy_and_motion": "Se 80%, Ag 17%"}, {"frequency_cm-1": 140, "symmetry": "A", "area_percent_of_strongest": null, "kinetic_energy_and_motion": "Se 65%, Ag 29%"}, {"frequency_cm-1": 144, "symmetry": "A", "area_percent_of_strongest": null, "kinetic_energy_and_motion": "Se 89%"}, {"frequency_cm-1": 154, "symmetry": "A", "area_percent_of_strongest": null, "kinetic_energy_and_motion": "Se 79%, Ag 17%"}, {"frequency_cm-1": 156, "symmetry": "A", "area_percent_of_strongest": null, "kinetic_energy_and_motion": "Se 77%, Ag 20%"}, {"frequency_cm-1": 160, "symmetry": "A", "area_percent_of_strongest": null, "kinetic_energy_and_motion": "Se 70%, Ag 28%"}, {"frequency_cm-1": 165, "symmetry": "A", "area_percent_of_strongest": null, "kinetic_energy_and_motion": "Se 80%, Ag 17%"}, {"frequency_cm-1": 165, "symmetry": "A", "area_percent_of_strongest": null, "kinetic_energy_and_motion": "Se 74%, Ag 21%"}, {"frequency_cm-1": 172, "symmetry": "A", "area_percent_of_strongest": null, "kinetic_energy_and_motion": "Se 84%"}, {"frequency_cm-1": 173, "symmetry": "A", "area_percent_of_strongest": null, "kinetic_energy_and_motion": "Se 81%"}, {"frequency_cm-1": 179, "symmetry": "A", "area_percent_of_strongest": null, "kinetic_energy_and_motion": "Se 86%"}, {"frequency_cm-1": 182, "symmetry": "A", "area_percent_of_strongest": null, "kinetic_energy_and_motion": "Se 96%"}, {"frequency_cm-1": 188, "symmetry": "A", "area_percent_of_strongest": null, "kinetic_energy_and_motion": "Se 84%"}, {"frequency_cm-1": 199, "symmetry": "A", "area_percent_of_strongest": null, "kinetic_energy_and_motion": "Se 80%; stretches Hg–Se"}, {"frequency_cm-1": 202, "symmetry": "A", "area_percent_of_strongest": null, "kinetic_energy_and_motion": "Se 71%, Sn 23%; stretches Sn–Se"}, {"frequency_cm-1": 210, "symmetry": "A", "area_percent_of_strongest": null, "kinetic_energy_and_motion": "Se 60%, Sn 39%; stretches Sn–Se"}, {"frequency_cm-1": 220, "symmetry": "A", "area_percent_of_strongest": null, "kinetic_energy_and_motion": "Se 58%, Sn 30%; stretches Sn–Se and Hg–Se"}, {"frequency_cm-1": 223, "symmetry": "A", "area_percent_of_strongest": null, "kinetic_energy_and_motion": "Se 64%, Hg 25%; stretches Hg–Se"}, {"frequency_cm-1": 228, "symmetry": "A", "area_percent_of_strongest": null, "kinetic_energy_and_motion": "Se 57%, Sn 42%; stretches Sn–Se"}, {"frequency_cm-1": 231, "symmetry": "A", "area_percent_of_strongest": null, "kinetic_energy_and_motion": "Se 55%, Sn 41%; stretches Sn–Se"}, {"frequency_cm-1": 234, "symmetry": "A", "area_percent_of_strongest": null, "kinetic_energy_and_motion": "Se 58%, Sn 24%, Hg 18%; stretches Hg–Se and Sn–Se"}, {"frequency_cm-1": 235, "symmetry": "A", "area_percent_of_strongest": null, "kinetic_energy_and_motion": "Se 56%, Sn 34%; stretches Sn–Se"}], "optical_modes_by_where_symmetry_allows_them": {"Raman and infrared": "51A"}, "mean_electronic_permittivity": 9.3}, "ground_state": {"method": "r²SCAN+rVV10", "program": "dft", "energy_above_hull_meV_per_atom": 28, "magnetic_order": "none"}, "notes_on_the_results": {"notes": ["In r²SCAN+rVV10 the least direct gap is only 0.52 eV, under our limit of 0.7 eV, below which a response of third order depends strongly on the gap, and may not be converged. So the lines' areas are unsettled, and nothing that rests on them counts as a value.", "Its lines under 50 cm⁻¹ aren't counted among the strongest, in the shares or in the efficiencies. They lie close to the laser's own line, and their areas go nearly as the inverse square of an unsure frequency. As calculated, and in percent of the strongest line above 50 cm⁻¹, those areas are 15 at 17, 76 at 20, 101 at 23, 60 at 24, 43 at 25, 35 at 29, 6 at 31, 7 at 33, 18 at 37, 48 at 39, 16 at 44 and 5 at 46 cm⁻¹.", "By the unsettled areas, the line of largest area above 50 cm⁻¹, at 173 cm⁻¹ and of symmetry A, has an efficiency of 10881 × 10⁻⁹ per cm and steradian, and 16% of the area of all the transverse lines above 50 cm⁻¹. Together, they have 66418 × 10⁻⁹ per cm and steradian.", "The line at 179 cm⁻¹ is 93% as strong as the strongest, so a small error could make them change places.", "In the vibration at 173 cm⁻¹, with the largest move of an atom taken as 0.1 Å, the first-order changes of length include −0.09 to +0.09 Å for Hg–Se (2.49 to 2.95 Å long, and changing most at 2.60), +0.02 to +0.11 Å for Sn–Se (2.53 to 2.63 Å long, and changing most at 2.63) and −0.10 to +0.08 Å for Ag–Se (2.58 to 2.84 Å long, and changing most at 2.64).", "For the three strongest lines above 50 cm⁻¹ by the unsettled areas, the sites with at least 15% of the kinetic energy are: Se6 (18%) in the A line at 173 cm⁻¹; Se7 (21%) and Se6 (16%) in the A line at 179 cm⁻¹; Sn1 (29%), Se6 (22%) and Se2 (18%) in the A line at 210 cm⁻¹. An element's sites are numbered in the structure's order.", "With a least direct gap of only 0.52 eV in r²SCAN+rVV10, the Raman strengths are rough, and in our test a gap of 1.2 eV gave ZnO the wrong strongest line. They grow fast as a gap narrows, so any error in the gap shows in them, and a laser of 2.33 eV that is near the real gap, or above it, gives other strengths, by resonance.", "The lowest frequency is too near zero to tell whether the crystal would distort, since for such a vibration a real one under 20 cm⁻¹ can't be told from an imaginary one.", "Polar modes are given at their transverse frequencies, with only the Raman area that is scattered within about 15 cm⁻¹ of those. Their longitudinal and oblique waves scatter at other frequencies, up to 241 cm⁻¹, and are left out of the lines, the total and the shares.", "The remaining notes are on the crystal's structure and ground state.", "The crystal's relaxation moved far from the starting structure."]}, "run_times": {"this_property": ["r²SCAN+rVV10 finite-difference Γ-point phonons with their ground state (18 atoms, 90 k-points): 47 min on 16 vCPUs (AMD EPYC).", "r²SCAN+rVV10 finite-difference Γ-point phonons with their ground state (18 atoms, 320 k-points): 4.2 min on one H100 GPU.", "r²SCAN DFPT permittivity and Born charges with their ground state (18 atoms, 90 k-points, further k-points of its own for the field's response): 12 min on 16 vCPUs (AMD EPYC).", "r²SCAN DFPT Raman tensors and χ⁽²⁾ with their ground state (18 atoms, 36 k-points, 144-point k-mesh for the density and further k-points of its own for the field's response): 98 min on 16 vCPUs (Intel Xeon).", "Together these used 42 vCPU-hours and 4.2 min of an H100."]}}